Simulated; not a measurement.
{"formula": "Mg3Cu2", "space_group": "R-3", "property": "Bader charges", "method": {"name": "r²SCAN, with Bader's analysis of the density", "program": "our DFT code", "known_error": "In our tests on over 100 crystals, our DFT code's and VASP's mean charges of an element differed by 0.01 e in the median, and by about 0.3 e at most, in perchlorates, where our DFT code's match a calculation with all the electrons."}, "notes": ["Sites are numbered by element in the order of the structure's list, and are given only where an element's atoms differ by 0.05 e or more.", "A Bader charge is not an oxidation state: in a salt it's usually smaller, and in an alloy it also counts how the atoms share the space.", "Our own script averages the atoms' charges, and gives any maximum of the density on a bond between two like atoms of a non-metal or metalloid to those atoms.", "Electrons between the atoms, as in an electride, count as an atom's unless the density has a maximum there."], "values": {"mean_charges_e": {"Mg": 1.44, "Cu": -2.16}, "charges_of_unlike_sites_e": {"Mg1": 1.49, "Mg2": 1.5, "Mg3": 1.42}, "mean_basin_volumes_Å3": {"Mg": 7.7, "Cu": 32.0}}, "structure": {"cell": {"a": 7.824, "c": 14.786}, "sites": [["Mg", "3a", 0, 0, 0], ["Mg", "6c", 0, 0, 0.2112], ["Mg", "18f", -0.0011, 0.242, 0.5949], ["Cu", "18f", 0.0283, 0.6131, 0.5639]], "relaxed_in": "r²SCAN", "starting_structure": "a guess, made by putting other elements into a known structure and scaling its cell"}, "ground_state": {"method": "r²SCAN", "program": "our DFT code", "energy_above_hull_meV_per_atom": 93, "magnetic_order": "none"}, "notes_on_the_results": {"notes": ["The remaining notes are on the crystal's structure and ground state.", "Another structure of this formula, one from Alexandria in space group P4/mbm, lies 39 meV per atom below the crystal."]}, "run_times": {"this_property": ["Our DFT code, r²SCAN single point with Bader charges (15 atoms, 400 k-points): 18 s on 16 vCPUs (Intel Xeon)."]}}